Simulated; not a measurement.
{"formula": "Mg3GaSn2", "space_group": "C2/c", "property": "electric field gradients and quadrupole couplings", "method": {"name": "r²SCAN", "program": "dft", "known_error": "In our tests on 74 crystals, 83 quadrupole couplings of various elements lay typically 10% from the measured ones, and within 25% four times in five, though small ones can be far off."}, "notes": ["The gradients are for atoms at rest. Vzz is the tensor's principal value of largest size. A coupling is the size of eQVzz/h, for the isotope's tabulated quadrupole moment Q (Stone, IAEA, INDC(NDS)-0833, 2021). A site's number counts its element's sites in the structure's order.", "Spin–orbit coupling is left out, which can move the gradients at and beside Sn. In our tests it moved some heavy elements' by next to nothing, and Bi's in Bi₂Se₃ by over half.", "The remaining notes are on the crystal's structure and ground state.", "r²SCAN puts grey tin, the reference for Sn, about 0.1 eV per atom too far below white tin, the metal (against the real difference in Mehl et al., arXiv:2010.07168). So a metal's formation energy can be about 0.1 eV too high for each Sn atom, as our fit to measured intermetallics also finds, with a wide scatter. That changes its energy above the hull only where elemental Sn is a competing phase."], "caution": "Some of these results are doubtful; see the notes after them.", "structure": {"cell": {"a": 15.316, "b": 6.082, "c": 5.711, "beta": 96.64}, "sites": [["Mg", "4e", 0, 0.1295, 0.25], ["Mg", "8f", 0.1629, 0.3766, 0.0868], ["Ga", "4e", 0, 0.6103, 0.25], ["Sn", "8f", 0.1606, 0.1307, 0.6083]], "relaxed_in": "r²SCAN", "starting_structure": "a calculated one from the Alexandria database"}, "values": {"sites": {"Mg1": {"Vzz_1e21_V_per_m2": -0.27, "asymmetry": 0.54, "isotope": "25Mg", "quadrupole_coupling_size_MHz": 1.31, "highest_NQR_line_MHz": 0.374}, "Mg2": {"Vzz_1e21_V_per_m2": 0.26, "asymmetry": 0.46, "isotope": "25Mg", "quadrupole_coupling_size_MHz": 1.23, "highest_NQR_line_MHz": 0.357}, "Ga": {"Vzz_1e21_V_per_m2": 4.22, "asymmetry": 0.17, "Vzz_axis": "at 90° to its shortest bond (to Mg)", "isotope": "69Ga", "quadrupole_coupling_size_MHz": 17.4, "highest_NQR_line_MHz": 8.76}, "Sn": {"Vzz_1e21_V_per_m2": 13.2, "asymmetry": 0.28}}}, "ground_state": {"method": "r²SCAN", "program": "dft", "energy_above_hull_meV_per_atom": 137, "magnetic_order": "none"}, "notes_on_the_results": {"notes": ["By Löwdin's projections, Ga's p orbital along the axis of Vzz holds 0.75 electrons, and the two across it 0.96 each on average. These counts move charge from anions to cations, so they compare only between sites with like neighbours, and to about 0.03 electron. In our tests such counts followed large changes of a gradient, but not always those of about 10%.", "At Mg1, Mg2 and Sn, a coarser mesh of k-points may change the gradient by up to a quarter, or by 0.04 × 10²¹ V/m² where it is small."]}, "run_times": {"this_property": ["r²SCAN single point with electric field gradients, 2 runs (12 atoms): 14 s (720 k-points) and 23 s (405 k-points) on 16 vCPUs.", "r²SCAN single point (12 atoms, 405 k-points): 11 s on 16 vCPUs (AMD EPYC).", "Together these used 13 vCPU-minutes."]}}